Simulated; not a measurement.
{"formula": "K3Zn2F8", "space_group": "R-3m", "property": "magnetic ground state among collinear orders", "method": {"name": "r²SCAN", "program": "dft", "known_error": "On oxides and halides that come out as metals without a U in our tests, it told rightly whether a magnet has a net moment or is an antiferromagnet in 25 of 44, and gave moments to 32 of 38 that have no magnetic order. Its competing phases and elements may have used any of our builds. Put on one zero, their energies agreed within 0.13 meV per atom in nine of ten, but about one magnetic run in fifty ended in another state."}, "notes": ["The moments are spins alone, and a site's is that within a sphere whose radius is about 0.4 of its atom's shortest bond.", "A label such as F1 counts that element's sites, in the structure's order.", "Without a U, r²SCAN can turn an insulating oxide or halide with moments into a metal.", "r²SCAN can give a metal moments that are too large, or that the real one lacks, and can choose the wrong order."], "caution": "Some of these results are doubtful; see the notes after them.", "values": {"magnetic_order": "ferromagnetic", "kind_of_order_is_decided_in_this_method": false, "net_moment_μB_per_formula_unit": 1.0, "magnetisation_T": 0.056, "site_moments_μB": {"Zn": 0.12, "F1": 0.05, "F2": 0.11}, "spin_polarisation_at_fermi_level_percent": -100, "whole_band_gap_of_the_insulating_spin_eV": 6.26, "list_of_orders": [{"order": "parallel spins", "energy_meV_per_magnetic_atom": 0}, {"order": "no moments", "energy_meV_per_magnetic_atom": 37}]}, "structure": {"cell": {"a": 5.794, "c": 21.643}, "sites": [["K", "3a", 0, 0, 0], ["K", "6c", 0, 0, 0.2004], ["Zn", "6c", 0, 0, 0.4035], ["F", "6c", 0, 0, 0.3179], ["F", "18h", 0.1616, 0.8384, 0.1022]], "relaxed_in": "r²SCAN", "starting_structure": "a calculated one from the Alexandria database"}, "ground_state": {"method": "r²SCAN", "program": "dft", "energy_above_hull_meV_per_atom": 125}, "notes_on_the_results": {"notes": ["By their coarse meshes of k-points, the list's energies can be several meV off.", "The polarisation is averaged over about 0.1 eV, and is negative since it favours the minority spin.", "The magnetic order is undecided, since a rougher run with opposed spins, which are slight within the atomic spheres, ended near or below parallel spins and wasn't followed up. The values are for the lowest of the other states.", "No state is clearly lower than this one, of those found from seven collinear starts. The list's distances and energies, per Zn, are from rougher runs with fewer k-points, on the structure relaxed from parallel spins. With the full k-points, and relaxed only where that promised a gain, the best other state lies 37 meV per Zn higher. One rougher run, whose opposed spins are slight within the atomic spheres, ended 0.1 meV per Zn above parallel spins, and isn't counted among the other states. So parallel spins may lead by less or not at all.", "It is a half-metal, with its gap in the majority spin."]}}